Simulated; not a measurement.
{"material": "Ti₅Si₃ on 3C-SiC(001)", "family": "contacts to silicon carbide", "design": {"semiconductor": "3C-SiC", "face": "(001)", "contact": "Ti5Si3"}, "name": "Ti₅Si₃ on 3C-SiC(001)", "semiconductor": "3C-SiC", "semiconductor_face": "(001)", "contact": "Ti5Si3", "contact_structure": "Mn₅Si₃ type", "contact_space_group": "P6_3/mcm", "spin": "none, so any magnetic order is left out", "terminating_element": null, "segregated_element": null, "method": "Periodic cells of alternating semiconductor and contact, each with two interfaces and its own orientation of the contact, which takes the strain. The learned potential PET-MAD chose each cell's endings and arrangement. Our DFT code then relaxed all but the semiconductor's middle in r²SCAN (PAW, 480 eV). A barrier joins r²SCAN's Fermi level to the bulk's HSE06 band edges through the electrostatic potential in that middle, with spin–orbit coupling in the valence edge. It and the interface energy are means of the cell's two interfaces. The interface energy is against the bulk semiconductor and the strained contact, whose strain energy is the learned potential's, at the chemical potentials given, which are in the middle of any range that is left free, and against the pure element for any added atoms. That with no reservoir has each cell at the potentials that favour it least, of those that the two crystals allow. A relaxation has settled once its forces are under 0.12 eV/Å and the next step promises under 0.03 eV, or once they are under 0.35 eV/Å and two steps have gained under 0.03 eV.", "check_against_measurements": {"summary": "This method failed its comparison with measurements on such contacts. Against 8 published barriers of cleanly laid or reacted contacts on bare 6H-SiC, it was 0.39 eV off (root mean square), and 0.18 eV too high on average. Seven more, on oxygen-covered 3C-SiC, were 0.71 eV too low. Over all 15, the difference between two contacts was 0.51 eV off, which is worse than the 0.41 eV of predicting none, and had the right sign in only 12 of 23 pairs that differ by 0.2 eV or more. Most compounds, and interface energies, are unchecked. The calculated gaps are 0.11 to 0.14 eV under the measured ones in Hara's thesis (Kyoto University). So these values are this method's, and aren't known to be a real contact's.", "properties": {}}, "notes": ["with one cell, the barrier is that of the arrangement found, and another search could give a different one", "every interface is clean and at 0 K; the search lets the outer 3 to 4 Å of each crystal mix, which for a reactive metal can take up most or all of the contact, as that may be only 11 Å thick", "the search is short and can miss the lowest arrangement, and the barriers have no image lowering or band bending", "the k-mesh is shifted to leave out the zone's centre, so states at a band's very edge aren't sampled; a negative barrier means that the Fermi level lies in the band, and its size is rough", "VASP supplied the band edges' small steps from the k-mesh to the true extrema, and the spin–orbit shift"], "electron_barrier_eV": 0.46, "hole_barrier_eV": 1.76, "hse06_band_gap_eV": 2.22, "interface_energy_J_per_m2": 2.26, "interface_energy_with_no_reservoir_J_per_m2": 2.53, "values_are": "means over the cells", "cells_without_a_result": 0, "barrier_standard_error_eV": 0.27, "barrier_standard_error_is": "from the 0.27 eV by which such a contact's cells usually scatter", "chemical_potentials_against_the_elements_eV": {"Si": -0.36, "C": -0.36, "Ti": -1.09}, "cells": [{"contact_face": "(11-21)", "contact_strains_percent": [-2.6, -4.5], "area_angstrom2": 75.8, "formula": "C79Si100Ti47", "electron_barrier_eV": 0.46, "hole_barrier_eV": 1.76, "interface_energy_J_per_m2": 2.26, "rough_electron_barriers_at_the_semiconductors_upper_and_lower_faces_from_the_field_in_its_middle_eV": [0.58, 0.34], "k_mesh": [4, 4, 1], "largest_force_eV_per_angstrom": 0.075, "relaxation_settled": true, "thickest_mixed_layer_angstrom": 0.1, "contact_atoms": 71, "contact_atoms_over_3.6_angstrom_from_the_semiconductors": 41, "structure_from_the_learned_potential": {"lattice_angstrom": [[6.157, 6.157, 0.0], [-6.157, 6.157, 0.0], [1.675, -1.781, 35.055]], "species": ["Ti", "Ti", "Ti", "Ti", "Ti", "Ti", "Ti", "Si", "Si", "Si", "Ti", "Ti", "Si", "Si", "Si", "Ti", "Ti", "Ti", "Ti", "Ti", "Ti", "Ti", "Si", "Si", "Si", "Si", "C", "C", "C", "C", "C", "C", "C", "Si", "Si", "Si", "Si", "Si", "Si", "Si", "Si", "C", "C", "C", "C", "C", "C", "C", "C", "Si", "Si", "Si", "Si", "Si", "Si", "Si", "Si", "C", "C", "C", "C", "C", "C", "C", "C", "Si", "Si", "Si", "Si", "Si", "Si", "Si", "Si", "C", "C", "C", "C", "C", "C", "C", "C", "Si", "Si", "Si", "Si", "Si", "Si", "Si", "Si", "C", "C", "C", "C", "C", "C", "C", "C", "Si", "Si", "Si", "Si", "Si", "Si", "Si", "Si", "C", "C", "C", "C", "C", "C", "C", "C", "Si", "Si", "Si", "Si", "Si", "Si", "Si", "Si", "C", "C", "C", "C", "C", "C", "C", "C", "Si", "Si", "Si", "Si", "Si", "Si", "Si", "Si", "C", "C", "C", "C", "C", "C", "C", "C", "Si", "Si", "Si", "Si", "Si", "Si", "Si", "Si", "C", "C", "C", "C", "C", "C", "C", "C", "Si", "Si", "Si", "Si", "Si", "Si", "Si", "Si", "C", "C", "C", "C", "C", "C", "Ti", "C", "C", "Ti", "Ti", "Ti", "Ti", "Ti", "Ti", "Ti", "Si", "Si", "Ti", "Si", "Ti", "Si", "Si", "Si", "Ti", "Ti", "Ti", "Ti", "Ti", "Ti", "Ti", "Ti", "Si", "Si", "Si", "Ti", "Ti", "Si", "Si", "Si", "Ti", "Ti", "Ti", "Ti", "Ti", "Ti", "Ti", "Ti", "Si", "Si", "Si", "Ti", "Ti", "Si", "Si", "Si", "Ti"], "cartesian_positions_angstrom": [[-3.018, 4.154, -14.117], [-0.064, 4.158, -14.126], [0.58, 8.845, -14.106], [2.5, 2.687, -14.109], [3.123, 7.355, -14.097], [-0.043, 1.201, -14.1], [4.619, 4.872, -13.376], [2.129, 5.009, -12.965], [0.949, 11.167, -12.96], [-1.54, 8.518, -12.837], [0.367, 6.856, -12.441], [-3.442, 6.857, -12.435], [-1.539, 5.18, -12.322], [2.194, 8.648, -12.158], [0.887, 2.492, -12.159], [-1.539, 2.648, -11.817], [3.2, 6.259, -11.017], [6.03, 6.259, -11.015], [-0.105, 9.542, -11.011], [3.186, 3.387, -11.009], [0.716, 4.676, -10.692], [-3.794, 4.672, -10.691], [-1.541, 7.264, -10.46], [-4.414, 7.64, -10.156], [1.333, 7.64, -10.157], [-1.539, 3.965, -9.616], [4.616, 6.207, -9.407], [-1.54, 9.031, -9.403], [1.686, 3.132, -9.29], [1.39, 9.289, -9.29], [-4.637, 6.087, -9.221], [1.555, 6.088, -9.22], [-1.54, 5.884, -9.146], [3.117, 6.141, -8.221], [6.117, 6.14, -8.221], [-0.089, 9.231, -8.188], [-2.991, 9.23, -8.188], [0.171, 3.141, -8.184], [2.906, 9.298, -8.185], [0.03, 6.112, -8.109], [-3.111, 6.11, -8.109], [-0.01, 1.559, -7.153], [3.087, 7.717, -7.153], [3.13, 4.618, -7.099], [-0.053, 10.775, -7.098], [-3.068, 7.691, -7.085], [-0.013, 7.691, -7.084], [0.045, 4.607, -7.014], [-3.125, 4.607, -7.014], [-1.539, 1.563, -6.028], [1.536, 1.544, -6.008], [1.541, 7.701, -6.008], [-1.54, 7.691, -5.978], [1.493, 10.772, -5.974], [1.585, 4.615, -5.974], [4.618, 4.628, -5.974], [-1.54, 4.601, -5.97], [-1.54, 3.069, -4.901], [-1.54, 6.151, -4.899], [-4.633, 6.165, -4.908], [1.547, 3.073, -4.903], [1.553, 6.165, -4.908], [1.531, 9.23, -4.903], [-1.54, 9.238, -4.896], [4.618, 6.179, -4.914], [0.0, 0.0, -3.81], [0.0, 3.079, -3.81], [-3.079, 3.079, -3.81], [-3.079, 6.157, -3.81], [3.079, 3.079, -3.81], [3.079, 6.157, -3.81], [0.0, 6.157, -3.81], [0.0, 9.236, -3.81], [0.0, 1.539, -2.721], [0.0, 4.618, -2.721], [-3.079, 4.618, -2.721], [-3.079, 7.696, -2.721], [3.079, 4.618, -2.721], [3.079, 7.696, -2.721], [0.0, 7.696, -2.721], [0.0, 10.775, -2.721], [1.539, 10.775, -1.633], [1.539, 1.539, -1.633], [4.618, 7.696, -1.633], [-1.539, 4.618, -1.633], [-1.539, 7.696, -1.633], [4.618, 4.618, -1.633], [1.539, 4.618, -1.633], [1.539, 7.696, -1.633], [-4.618, 6.157, -0.544], [1.539, 3.079, -0.544], [-1.539, 3.079, -0.544], [-1.539, 6.157, -0.544], [-1.539, 9.236, -0.544], [4.618, 6.157, -0.544], [1.539, 6.157, -0.544], [1.539, 9.236, -0.544], [-3.079, 3.079, 0.544], [-3.079, 6.157, 0.544], [0.0, 0.0, 0.544], [0.0, 3.079, 0.544], [0.0, 6.157, 0.544], [0.0, 9.236, 0.544], [3.079, 3.079, 0.544], [3.079, 6.157, 0.544], [-3.079, 4.618, 1.633], [-3.079, 7.696, 1.633], [0.0, 1.539, 1.633], [0.0, 4.618, 1.633], [0.0, 7.696, 1.633], [0.0, 10.775, 1.633], [3.079, 4.618, 1.633], [3.079, 7.696, 1.633], [4.618, 7.696, 2.721], [-1.539, 4.618, 2.721], [-4.618, 4.618, 2.721], [1.539, 1.539, 2.721], [1.539, 4.618, 2.721], [1.539, 7.696, 2.721], [-1.539, 7.696, 2.721], [4.618, 4.618, 2.721], [-1.539, 3.079, 3.81], [-1.539, 6.157, 3.81], [-4.618, 6.157, 3.81], [1.539, 3.079, 3.81], [1.539, 6.157, 3.81], [1.539, 9.236, 3.81], [-1.539, 9.236, 3.81], [4.618, 6.157, 3.81], [-0.001, -0.008, 4.908], [-0.0, 3.069, 4.895], [-3.076, 3.07, 4.903], [-3.089, 6.16, 4.904], [3.08, 3.076, 4.903], [3.093, 6.151, 4.904], [-0.001, 6.168, 4.889], [-0.002, 9.241, 4.896], [0.009, 4.621, 5.952], [-0.008, 7.714, 5.982], [-3.111, 4.614, 5.988], [3.118, 4.61, 5.998], [3.113, 7.685, 6.0], [-0.004, 1.528, 6.001], [-0.011, 10.765, 6.005], [-3.108, 7.699, 6.005], [-1.541, 4.626, 7.011], [1.558, 4.619, 7.028], [1.554, 7.698, 7.042], [-1.562, 7.732, 7.072], [1.504, 10.752, 7.106], [1.503, 1.542, 7.117], [-1.504, 1.51, 7.13], [-1.515, 10.748, 7.145], [-1.553, 6.172, 8.071], [1.579, 6.159, 8.082], [-1.518, 3.109, 8.108], [1.543, 3.117, 8.157], [1.53, 9.186, 8.178], [-4.69, 6.142, 8.216], [-1.557, 9.217, 8.271], [4.671, 6.106, 8.298], [0.011, 6.102, 9.088], [-3.092, 6.209, 9.149], [-0.001, 3.394, 9.19], [-3.049, 3.076, 9.201], [3.052, 6.146, 9.273], [0.025, 9.002, 9.34], [3.007, 3.173, 9.384], [0.041, 12.068, 9.526], [-3.03, 4.661, 10.183], [3.298, 7.748, 10.252], [-3.167, 7.687, 10.272], [0.086, 7.362, 10.491], [0.055, 10.415, 10.527], [2.768, 4.758, 10.615], [0.163, 4.758, 11.253], [-2.191, 4.676, 11.321], [0.093, 0.613, 11.366], [-1.802, 6.944, 11.571], [2.076, 6.945, 11.585], [-1.386, 2.165, 11.65], [1.601, 2.1, 11.671], [4.704, 5.205, 11.725], [-4.455, 5.206, 11.73], [0.136, 8.936, 12.099], [-2.216, 9.032, 12.928], [2.489, 9.073, 12.936], [2.219, 4.759, 13.139], [0.164, 6.296, 13.279], [-1.907, 4.803, 13.296], [0.15, 3.29, 13.416], [3.796, 6.651, 13.684], [-3.537, 6.669, 13.711], [0.128, 0.65, 13.928], [-1.341, 10.452, 14.778], [2.225, 2.778, 14.803], [-1.942, 2.755, 14.811], [1.636, 10.45, 14.814], [1.62, 7.466, 14.894], [-1.329, 7.456, 14.897], [0.146, 4.854, 15.523], [2.569, 5.085, 15.84], [-2.279, 5.058, 15.913], [0.144, 2.242, 16.201], [-3.95, 6.917, 16.33], [4.235, 6.919, 16.326], [0.139, 11.594, 16.453], [-2.296, 8.78, 16.831], [2.584, 8.784, 16.842], [0.142, 8.989, 17.203], [1.617, 6.396, 17.869], [-1.344, 6.399, 17.893], [4.188, 4.928, 17.883], [-3.919, 4.931, 17.903], [1.619, 3.445, 17.902], [-1.324, 3.433, 17.926], [0.139, 0.856, 18.544], [-3.593, 7.252, 18.933], [3.865, 7.244, 18.934], [0.134, 10.598, 19.282], [2.184, 9.084, 19.44], [-1.909, 9.085, 19.434], [0.139, 7.556, 19.59], [-2.277, 4.732, 19.946], [2.554, 4.738, 19.934], [0.138, 4.936, 20.358]]}, "structure_relaxed_in_r2scan": {"lattice_angstrom": [[6.157, 6.157, 0.0], [-6.157, 6.157, 0.0], [1.678, -1.737, 35.042]], "species": ["Ti", "Ti", "Ti", "Ti", "Ti", "Ti", "Ti", "Si", "Si", "Si", "Ti", "Ti", "Si", "Si", "Si", "Ti", "Ti", "Ti", "Ti", "Ti", "Ti", "Ti", "Si", "Si", "Si", "Si", "C", "C", "C", "C", "C", "C", "C", "Si", "Si", "Si", "Si", "Si", "Si", "Si", "Si", "C", "C", "C", "C", "C", "C", "C", "C", "Si", "Si", "Si", "Si", "Si", "Si", "Si", "Si", "C", "C", "C", "C", "C", "C", "C", "C", "Si", "Si", "Si", "Si", "Si", "Si", "Si", "Si", "C", "C", "C", "C", "C", "C", "C", "C", "Si", "Si", "Si", "Si", "Si", "Si", "Si", "Si", "C", "C", "C", "C", "C", "C", "C", "C", "Si", "Si", "Si", "Si", "Si", "Si", "Si", "Si", "C", "C", "C", "C", "C", "C", "C", "C", "Si", "Si", "Si", "Si", "Si", "Si", "Si", "Si", "C", "C", "C", "C", "C", "C", "C", "C", "Si", "Si", "Si", "Si", "Si", "Si", "Si", "Si", "C", "C", "C", "C", "C", "C", "C", "C", "Si", "Si", "Si", "Si", "Si", "Si", "Si", "Si", "C", "C", "C", "C", "C", "C", "C", "C", "Si", "Si", "Si", "Si", "Si", "Si", "Si", "Si", "C", "C", "C", "C", "C", "C", "Ti", "C", "C", "Ti", "Ti", "Ti", "Ti", "Ti", "Ti", "Ti", "Si", "Si", "Ti", "Si", "Ti", "Si", "Si", "Si", "Ti", "Ti", "Ti", "Ti", "Ti", "Ti", "Ti", "Ti", "Si", "Si", "Si", "Ti", "Ti", "Si", "Si", "Si", "Ti", "Ti", "Ti", "Ti", "Ti", "Ti", "Ti", "Ti", "Si", "Si", "Si", "Ti", "Ti", "Si", "Si", "Si", "Ti"], "cartesian_positions_angstrom": [[-3.007, 4.117, -14.098], [-0.069, 4.118, -14.096], [0.588, 8.801, -14.099], [2.493, 2.643, -14.1], [3.128, 7.316, -14.111], [-0.048, 1.157, -14.112], [4.618, 4.841, -13.421], [2.136, 4.998, -12.986], [0.944, 11.155, -12.983], [-1.538, 8.486, -12.844], [0.346, 6.812, -12.438], [-3.423, 6.814, -12.436], [-1.539, 5.103, -12.244], [2.204, 8.587, -12.162], [0.876, 2.43, -12.164], [-1.538, 2.548, -11.758], [3.21, 6.231, -11.045], [6.024, 6.23, -11.044], [-0.13, 9.529, -11.025], [3.21, 3.372, -11.026], [0.801, 4.636, -10.693], [-3.877, 4.638, -10.69], [-1.539, 7.275, -10.443], [-4.41, 7.605, -10.171], [1.33, 7.604, -10.17], [-1.538, 4.055, -9.633], [4.617, 6.228, -9.416], [-1.539, 9.046, -9.385], [1.681, 3.078, -9.282], [1.397, 9.236, -9.282], [-4.625, 6.072, -9.198], [1.546, 6.072, -9.199], [-1.54, 5.942, -9.1], [3.13, 6.146, -8.228], [6.105, 6.146, -8.228], [-0.08, 9.229, -8.184], [-2.998, 9.229, -8.184], [0.16, 3.139, -8.19], [2.919, 9.296, -8.19], [0.034, 6.119, -8.087], [-3.113, 6.119, -8.087], [-0.011, 1.559, -7.145], [3.089, 7.716, -7.145], [3.126, 4.618, -7.1], [-0.048, 10.775, -7.1], [-3.069, 7.697, -7.066], [-0.01, 7.697, -7.066], [0.044, 4.603, -7.01], [-3.123, 4.603, -7.01], [-1.539, 1.56, -6.027], [1.533, 1.548, -6.005], [1.545, 7.705, -6.006], [-1.539, 7.692, -5.972], [1.494, 10.773, -5.974], [1.584, 4.616, -5.974], [4.618, 4.624, -5.98], [-1.539, 4.597, -5.967], [-1.539, 3.067, -4.897], [-1.539, 6.149, -4.896], [-4.634, 6.165, -4.906], [1.547, 3.075, -4.898], [1.556, 6.165, -4.906], [1.532, 9.232, -4.899], [-1.539, 9.238, -4.893], [4.618, 6.173, -4.913], [0.0, 0.0, -3.81], [0.0, 3.079, -3.81], [-3.079, 3.079, -3.81], [-3.079, 6.157, -3.81], [3.079, 3.079, -3.81], [3.079, 6.157, -3.81], [0.0, 6.157, -3.81], [0.0, 9.236, -3.81], [0.0, 1.539, -2.721], [0.0, 4.618, -2.721], [-3.079, 4.618, -2.721], [-3.079, 7.696, -2.721], [3.079, 4.618, -2.721], [3.079, 7.696, -2.721], [0.0, 7.696, -2.721], [0.0, 10.775, -2.721], [1.539, 10.775, -1.633], [1.539, 1.539, -1.633], [4.618, 7.696, -1.633], [-1.539, 4.618, -1.633], [-1.539, 7.696, -1.633], [4.618, 4.618, -1.633], [1.539, 4.618, -1.633], [1.539, 7.696, -1.633], [-4.618, 6.157, -0.544], [1.539, 3.079, -0.544], [-1.539, 3.079, -0.544], [-1.539, 6.157, -0.544], [-1.539, 9.236, -0.544], [4.618, 6.157, -0.544], [1.539, 6.157, -0.544], [1.539, 9.236, -0.544], [-3.079, 3.079, 0.544], [-3.079, 6.157, 0.544], [0.0, 0.0, 0.544], [0.0, 3.079, 0.544], [0.0, 6.157, 0.544], [0.0, 9.236, 0.544], [3.079, 3.079, 0.544], [3.079, 6.157, 0.544], [-3.079, 4.618, 1.633], [-3.079, 7.696, 1.633], [0.0, 1.539, 1.633], [0.0, 4.618, 1.633], [0.0, 7.696, 1.633], [0.0, 10.775, 1.633], [3.079, 4.618, 1.633], [3.079, 7.696, 1.633], [4.618, 7.696, 2.721], [-1.539, 4.618, 2.721], [-4.618, 4.618, 2.721], [1.539, 1.539, 2.721], [1.539, 4.618, 2.721], [1.539, 7.696, 2.721], [-1.539, 7.696, 2.721], [4.618, 4.618, 2.721], [-1.539, 3.079, 3.81], [-1.539, 6.157, 3.81], [-4.618, 6.157, 3.81], [1.539, 3.079, 3.81], [1.539, 6.157, 3.81], [1.539, 9.236, 3.81], [-1.539, 9.236, 3.81], [4.618, 6.157, 3.81], [-0.001, -0.002, 4.908], [-0.002, 3.076, 4.896], [-3.076, 3.075, 4.903], [-3.09, 6.164, 4.904], [3.08, 3.078, 4.904], [3.093, 6.156, 4.904], [-0.002, 6.17, 4.889], [-0.003, 9.243, 4.895], [0.007, 4.628, 5.954], [-0.01, 7.716, 5.979], [-3.112, 4.62, 5.988], [3.119, 4.614, 5.997], [3.111, 7.69, 5.998], [-0.001, 1.537, 5.997], [-0.01, 10.771, 5.997], [-3.106, 7.703, 6.004], [-1.546, 4.633, 7.01], [1.559, 4.626, 7.025], [1.551, 7.7, 7.037], [-1.562, 7.732, 7.072], [1.5, 10.762, 7.102], [1.502, 1.552, 7.118], [-1.502, 1.521, 7.127], [-1.508, 10.754, 7.142], [-1.556, 6.175, 8.075], [1.576, 6.164, 8.075], [-1.52, 3.12, 8.104], [1.541, 3.132, 8.159], [1.519, 9.192, 8.169], [-4.698, 6.148, 8.213], [-1.552, 9.224, 8.264], [4.678, 6.112, 8.292], [0.012, 6.093, 9.091], [-3.106, 6.23, 9.146], [-0.01, 3.398, 9.191], [-3.057, 3.104, 9.184], [3.061, 6.182, 9.253], [0.02, 8.999, 9.332], [3.008, 3.193, 9.382], [0.043, 12.064, 9.539], [-3.049, 4.686, 10.178], [3.274, 7.775, 10.215], [-3.167, 7.719, 10.248], [0.075, 7.342, 10.487], [0.066, 10.407, 10.537], [2.762, 4.798, 10.613], [0.123, 4.754, 11.257], [-2.137, 4.695, 11.276], [0.089, 0.578, 11.362], [-1.859, 6.913, 11.556], [2.145, 6.871, 11.551], [-1.405, 2.107, 11.659], [1.592, 2.011, 11.684], [4.73, 5.122, 11.777], [-4.421, 5.116, 11.743], [0.144, 8.864, 12.07], [-2.213, 8.976, 12.935], [2.511, 9.004, 12.948], [2.254, 4.729, 13.116], [0.179, 6.238, 13.302], [-1.925, 4.773, 13.269], [0.154, 3.292, 13.39], [3.803, 6.652, 13.655], [-3.526, 6.664, 13.67], [0.131, 0.619, 13.94], [-1.349, 10.437, 14.768], [2.203, 2.757, 14.791], [-1.913, 2.73, 14.811], [1.635, 10.426, 14.802], [1.636, 7.426, 14.909], [-1.334, 7.413, 14.894], [0.146, 4.794, 15.533], [2.566, 5.057, 15.855], [-2.277, 5.031, 15.914], [0.148, 2.199, 16.221], [-3.935, 6.897, 16.304], [4.225, 6.894, 16.315], [0.14, 11.587, 16.437], [-2.297, 8.768, 16.813], [2.588, 8.775, 16.83], [0.143, 8.988, 17.183], [1.621, 6.395, 17.863], [-1.342, 6.395, 17.878], [4.192, 4.928, 17.874], [-3.918, 4.933, 17.893], [1.627, 3.434, 17.884], [-1.328, 3.423, 17.909], [0.14, 0.835, 18.543], [-3.59, 7.27, 18.921], [3.867, 7.261, 18.925], [0.137, 10.601, 19.263], [2.171, 9.084, 19.418], [-1.891, 9.084, 19.41], [0.141, 7.532, 19.589], [-2.277, 4.716, 19.931], [2.559, 4.72, 19.923], [0.141, 4.931, 20.341]]}}], "notes_on_the_results": {"notes": ["the search could add or remove atoms at the chemical potentials given, as if from a reservoir, and the interface energy includes what that gained; had the two crystals been their only source, with pure elements left over, the same cells would give 2.53 J/m², or less if those elements reacted in turn"]}, "run_times": ["structure search with the learned potential PET-MAD (226 atoms): 1,025 s on 16 vCPUs (AMD EPYC).", "r²SCAN relaxation in our DFT code (226 atoms): 231 s on 16 vCPUs (AMD EPYC).", "r²SCAN single point in our DFT code (226 atoms): 2,082 s on 16 vCPUs (Intel Xeon)."]}